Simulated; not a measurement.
{"material": "amorphous SiO₂/largely crystalline HfO₂ with an oxide layer of 75% Pr and 25% Sr", "family": "dipole layers between amorphous silica and largely crystalline hafnia", "design": {"dopant": "Sr", "codopant": "Pr", "share": 75}, "added_cations_1e14_per_cm2": {"Pr": 5.44, "Sr": 1.81}, "method": "Learned potentials made this structure. NEP89 quenched the two films, and PET-MAD relaxed them, and then, with every mass set to 25 u, melted the middle of the stack at 5000 K, held it at 3200 K for 4.5 ps, cooled it to 1400 K in 9 ps and then to 100 K, and relaxed it. r²SCAN in our DFT code at 500 eV (PAW, Γ point, dipole correction) then relaxed it for up to 12 steps, towards 0.12 eV/Å. Atoms tagged 0 stayed where the potentials put them, and those tagged 2 moved as one body. The undoped stacks' and crystalline oxides' values were calculated beforehand in our DFT code, with the same PAW files. A threshold shift is the vacuum step of a blank, which is the same stack with a layer of HfO₂, less this stack's. The learned potential is poor for open 4f shells, so it melted La in place of Pr, and only the DFT relaxation tells the two apart. There Pr is trivalent, with its 4f electrons held in the core, so their levels are left out of the gap.", "check_against_measurements": "This method missed its check: for six elements, differences between mean shifts were 0.32 V off, where 0.25 was allowed and predicting no change gives 0.44. That supports a large change's direction, and not its size. The other quantities are unchecked. No measured shift was compared for Pr. Measured with Sr alone, in other stacks: the most negative of five caps of unknown dose (Kirsch et al., Applied Physics Letters, 2008), whose shifts were 0.25 to 0.6 V in size (Sivasubramani et al., VLSI Symposium 2007).", "limits": "There is no silicon channel, gate metal or fixed charge, and the layer was put at the interface by hand. The potentials have no explicit long-range electrostatics. PET-MAD's energies favour large dipoles more than r²SCAN's do, so it probably exaggerates differences between layers. The slab's free faces can set its gap. The melt's height is fixed by an assumed volume for each oxide, which the added thickness mostly repeats.", "note": "This is one small glass. Its step scatters from glass to glass by 0.6 to 1.2 V, depending on the layer, so only the mean of many is a prediction. A state's shares are as our DFT code divides it among the atoms, and another division would give other shares.", "caution": "Some of these results are doubtful; see the notes after them.", "zero_of_the_shifts": "The blank only adds HfO₂ to HfO₂, which should shift nothing, yet its vacuum step lies 0.26 ± 0.05 V from that of the stack with no layer, for an unknown cause. So the zero of these shifts is unsure by about that much, and those from the blank were mostly more negative than the measured ones.", "threshold_shift_of_all_cells_V": {"mean": -0.801, "standard_error": 0.067, "cells": 128, "mean_from_the_stack_with_no_layer": -0.536}, "r2SCAN": {"vacuum_step_hafnia_less_silica_eV": -2.432, "slab_gap_eV": 2.865, "highest_filled_state_shares": {"O": 0.95, "Si": 0.04, "Hf": 0.0, "Sr": 0.0, "Pr": 0.0}, "lowest_empty_state_shares": {"O": 0.41, "Si": 0.0, "Hf": 0.58, "Sr": 0.0, "Pr": 0.0}, "threshold_shift_V": 1.884, "largest_force_left_eV_per_angstrom": 0.086, "dopants": {"Pr": {"effective_coordination_number": 5.11, "oxygen_bond_angstrom": 2.386, "share_of_its_oxygens_on_Si": 0.68, "share_of_its_oxygens_on_Hf": 0.44}, "Sr": {"effective_coordination_number": 5.04, "oxygen_bond_angstrom": 2.612, "share_of_its_oxygens_on_Si": 0.55, "share_of_its_oxygens_on_Hf": 0.55}}, "Si_O_Si_bridges": 39, "oxygens_on_one_Si": 18, "O_O_bonds": 0}, "structure_from_the_learned_potentials": {"cell_angstrom": [10.5, 10.5, 30.0], "elements": "O O Si Si O O O O O Si O O O Si Si Si O O Si O Si O O Si O Si O Si O O O O O O O Si Si O Si O Si Si Si O O O Si Si O Si O O O O Si O O Si O O O O O O Si O O O O O Si O Hf O O O O Hf Hf Hf O O O O O Hf O Hf O Hf O O O O Hf Hf O O Hf O O O Hf Hf Hf O O O O Hf O O Hf O O Hf Hf O O O O O O O O Hf O Hf O O O O Hf O O O Hf Hf O Hf O O Hf O Sr Pr Pr O O O O O Pr Sr Pr Pr Pr O O O O O O", "tags": "0101110001010011111010110011101101100000001000010100000110111011010100112212122211112121211122221212111212221122211211221221111211121221222112121111111111111111111", "positions_angstrom": [[4.548, 9.423, 6.52], [9.705, 3.607, 9.596], [1.286, 8.733, 9.129], [0.661, 0.984, 10.166], [1.081, 10.148, 14.579], [3.828, 0.298, 10.569], [8.358, 1.677, 8.69], [8.595, 7.397, 7.984], [8.01, 4.345, 7.795], [3.84, 6.441, 10.43], [7.079, 8.586, 6.03], [9.649, 0.655, 10.726], [4.397, 6.359, 8.907], [4.321, 5.8, 7.41], [3.766, 9.451, 11.474], [1.222, 9.16, 13.282], [7.768, 9.961, 12.245], [6.407, 10.256, 16.413], [6.349, 8.685, 15.971], [0.946, 1.65, 8.672], [9.308, 7.315, 9.48], [2.76, 8.645, 8.442], [6.022, 1.445, 9.948], [9.711, 2.171, 16.229], [8.089, 6.135, 5.804], [7.242, 4.876, 6.451], [5.194, 9.175, 12.184], [4.401, 1.743, 10.011], [9.097, 8.726, 18.692], [6.336, 0.711, 5.548], [3.379, 8.019, 10.826], [9.764, 0.497, 16.299], [6.229, 2.314, 7.588], [2.611, 9.836, 12.605], [8.681, 2.632, 15.017], [0.662, 1.818, 7.061], [0.393, 9.435, 6.454], [3.767, 2.085, 8.522], [6.037, 2.273, 5.99], [2.039, 2.406, 6.486], [8.977, 3.139, 8.259], [6.831, 1.205, 8.588], [9.16, 9.776, 11.435], [0.237, 0.528, 6.155], [6.647, 10.227, 7.967], [4.456, 2.57, 5.849], [3.451, 2.866, 7.105], [6.387, 9.826, 13.107], [1.895, 8.942, 6.012], [8.357, 4.043, 14.184], [9.952, 2.892, 6.976], [6.951, 3.549, 5.478], [3.434, 4.455, 7.387], [9.718, 8.455, 5.861], [8.378, 7.651, 6.396], [4.212, 2.846, 11.14], [1.274, 2.041, 11.221], [3.227, 8.516, 6.868], [8.93, 8.697, 10.255], [0.642, 2.817, 16.006], [10.332, 9.307, 12.461], [3.613, 6.975, 6.54], [1.645, 10.117, 17.154], [8.919, 6.076, 10.4], [6.135, 9.835, 6.47], [1.52, 7.637, 13.584], [0.512, 7.299, 9.306], [4.985, 6.036, 11.497], [0.296, 9.447, 8.067], [5.799, 5.492, 6.844], [0.475, 9.878, 16.068], [1.33, 9.936, 10.228], [1.449, 0.155, 22.992], [5.284, 8.909, 22.513], [9.144, 5.745, 18.239], [0.08, 0.159, 24.465], [1.409, 5.4, 19.178], [9.286, 1.904, 24.092], [1.448, 7.155, 22.991], [9.286, 8.903, 24.095], [2.498, 5.627, 10.831], [5.837, 0.758, 13.588], [1.289, 8.631, 19.426], [3.996, 3.922, 20.345], [5.329, 7.158, 24.471], [7.806, 7.219, 19.046], [8.14, 0.154, 24.52], [2.401, 3.492, 19.191], [2.56, 1.905, 22.708], [10.292, 5.262, 20.211], [1.083, 3.608, 20.934], [6.727, 4.081, 13.988], [0.081, 7.158, 24.465], [8.14, 3.655, 24.519], [4.033, 8.904, 24.096], [6.697, 7.155, 22.997], [1.018, 1.923, 18.868], [0.033, 5.411, 22.508], [2.17, 0.036, 19.035], [7.808, 1.905, 22.709], [3.13, 3.993, 17.487], [4.095, 6.993, 20.013], [7.51, 3.676, 18.596], [1.448, 3.655, 22.991], [5.17, 8.782, 20.313], [8.14, 7.154, 24.522], [5.329, 0.157, 24.47], [7.809, 5.406, 22.708], [3.833, 9.521, 19.116], [5.217, 2.012, 20.389], [7.811, 8.904, 22.709], [5.329, 3.657, 24.471], [4.032, 5.404, 24.097], [3.834, 5.374, 15.239], [6.51, 3.667, 20.801], [4.033, 1.904, 24.098], [5.26, 5.472, 20.426], [6.497, 5.531, 18.79], [0.034, 8.909, 22.508], [5.282, 5.41, 22.514], [8.889, 2.436, 17.628], [0.08, 3.656, 24.463], [2.888, 3.656, 24.519], [7.532, 7.634, 16.642], [6.404, 2.015, 18.776], [10.299, 1.934, 20.431], [6.478, 8.715, 18.865], [6.698, 0.154, 22.998], [3.611, 2.472, 15.057], [3.468, 1.619, 19.513], [6.655, 3.79, 16.813], [2.888, 0.155, 24.52], [9.807, 6.475, 16.392], [0.033, 1.91, 22.506], [2.562, 8.905, 22.705], [1.146, 0.224, 20.884], [9.285, 5.405, 24.093], [6.697, 3.655, 22.997], [5.282, 1.91, 22.513], [2.3, 4.006, 15.642], [9.404, 7.066, 20.575], [2.887, 7.155, 24.518], [10.168, 9.024, 20.371], [2.561, 5.405, 22.707], [2.745, 7.231, 17.836], [2.939, 2.009, 12.875], [7.827, 0.104, 18.214], [10.392, 8.374, 16.167], [4.99, 7.852, 16.232], [1.979, 4.143, 13.505], [6.04, 0.174, 20.844], [8.703, 5.351, 15.154], [0.364, 4.523, 11.218], [7.018, 4.678, 11.288], [6.047, 5.698, 15.819], [5.815, 2.019, 15.469], [3.176, 6.163, 13.235], [9.119, 0.339, 20.254], [9.052, 4.166, 12.748], [9.135, 3.61, 20.018], [6.649, 8.744, 14.328], [6.61, 7.132, 20.885], [1.055, 5.703, 16.209]]}, "structure_after_r2SCAN": {"cell_angstrom": [10.5, 10.5, 30.0], "elements": "O O Si Si O O O O O Si O O O Si Si Si O O Si O Si O O Si O Si O Si O O O O O O O Si Si O Si O Si Si Si O O O Si Si O Si O O O O Si O O Si O O O O O O Si O O O O O Si O Hf O O O O Hf Hf Hf O O O O O Hf O Hf O Hf O O O O Hf Hf O O Hf O O O Hf Hf Hf O O O O Hf O O Hf O O Hf Hf O O O O O O O O Hf O Hf O O O O Hf O O O Hf Hf O Hf O O Hf O Sr Pr Pr O O O O O Pr Sr Pr Pr Pr O O O O O O", "tags": "0101110001010011111010110011101101100000001000010100000110111011010100112212122211112121211122221212111212221122211211221221111211121221222112121111111111111111111", "positions_angstrom": [[4.548, 9.423, 6.52], [9.692, 3.605, 9.596], [1.286, 8.733, 9.129], [0.684, 0.995, 10.166], [1.224, 10.346, 14.5], [3.857, 0.269, 10.484], [8.358, 1.677, 8.69], [8.595, 7.397, 7.984], [8.01, 4.345, 7.795], [3.888, 6.446, 10.426], [7.079, 8.586, 6.03], [9.671, 0.685, 10.72], [4.397, 6.359, 8.907], [4.321, 5.8, 7.41], [3.825, 9.465, 11.434], [1.294, 9.262, 13.26], [7.813, 10.018, 12.246], [6.617, 10.509, 16.33], [6.501, 8.914, 15.981], [0.946, 1.65, 8.672], [9.321, 7.333, 9.474], [2.76, 8.645, 8.442], [6.034, 1.455, 9.949], [9.984, 2.382, 16.181], [8.089, 6.135, 5.804], [7.242, 4.876, 6.451], [5.253, 9.209, 12.147], [4.414, 1.737, 9.992], [9.39, 9.081, 18.585], [6.336, 0.711, 5.548], [3.419, 8.016, 10.846], [10.004, 0.703, 16.301], [6.229, 2.314, 7.588], [2.683, 9.899, 12.558], [8.942, 2.8, 14.974], [0.662, 1.818, 7.061], [0.393, 9.435, 6.454], [3.767, 2.085, 8.522], [6.037, 2.273, 5.99], [2.039, 2.406, 6.486], [8.977, 3.139, 8.259], [6.831, 1.205, 8.588], [9.2, 9.81, 11.437], [0.237, 0.528, 6.155], [6.647, 10.227, 7.967], [4.456, 2.57, 5.849], [3.451, 2.866, 7.105], [6.413, 9.914, 13.067], [1.895, 8.942, 6.012], [8.58, 4.21, 14.159], [9.952, 2.892, 6.976], [6.951, 3.549, 5.478], [3.434, 4.455, 7.387], [9.718, 8.455, 5.861], [8.378, 7.651, 6.396], [4.216, 2.821, 11.139], [1.312, 2.055, 11.218], [3.227, 8.516, 6.868], [8.964, 8.71, 10.278], [0.925, 2.983, 15.954], [10.379, 9.378, 12.484], [3.613, 6.975, 6.54], [1.954, 10.413, 17.053], [8.96, 6.09, 10.392], [6.135, 9.835, 6.47], [1.579, 7.755, 13.643], [0.512, 7.299, 9.306], [5.037, 6.053, 11.489], [0.296, 9.447, 8.067], [5.799, 5.492, 6.844], [0.739, 10.106, 16.036], [1.337, 9.939, 10.228], [1.72, 0.51, 22.89], [5.555, 9.264, 22.411], [9.509, 6.096, 18.119], [0.352, 0.514, 24.363], [1.746, 5.752, 19.094], [9.557, 2.26, 23.991], [1.719, 7.51, 22.889], [9.557, 9.258, 23.993], [2.542, 5.645, 10.826], [5.836, 0.853, 13.498], [1.576, 9.001, 19.356], [4.315, 4.269, 20.245], [5.6, 7.513, 24.369], [8.101, 7.562, 18.888], [8.412, 0.51, 24.419], [2.711, 3.825, 19.117], [2.832, 2.26, 22.607], [10.593, 5.623, 20.068], [1.367, 3.955, 20.836], [6.947, 4.211, 13.977], [0.353, 7.513, 24.364], [8.412, 4.011, 24.418], [4.304, 9.259, 23.994], [6.969, 7.51, 22.896], [1.318, 2.26, 18.77], [0.305, 5.766, 22.406], [2.457, 0.387, 18.943], [8.08, 2.26, 22.607], [3.429, 4.226, 17.398], [4.407, 7.336, 19.909], [7.768, 3.95, 18.5], [1.72, 4.01, 22.89], [5.468, 9.13, 20.208], [8.411, 7.509, 24.42], [5.6, 0.512, 24.368], [8.081, 5.761, 22.606], [4.126, 9.882, 19.035], [5.508, 2.344, 20.304], [8.083, 9.26, 22.607], [5.601, 4.012, 24.37], [4.304, 5.76, 23.996], [4.14, 5.497, 15.078], [6.807, 4.004, 20.703], [4.305, 2.259, 23.996], [5.577, 5.824, 20.309], [6.823, 5.844, 18.676], [0.305, 9.265, 22.407], [5.554, 5.765, 22.412], [9.177, 2.708, 17.573], [0.352, 4.012, 24.362], [3.159, 4.011, 24.418], [7.736, 7.898, 16.593], [6.716, 2.272, 18.728], [10.579, 2.293, 20.316], [6.78, 9.075, 18.776], [6.969, 0.509, 22.896], [3.818, 2.575, 15.019], [3.756, 1.954, 19.457], [6.862, 4.007, 16.759], [3.16, 0.51, 24.418], [10.145, 6.669, 16.245], [0.305, 2.265, 22.405], [2.833, 9.261, 22.603], [1.432, 0.587, 20.792], [9.556, 5.76, 23.992], [6.968, 4.011, 22.896], [5.553, 2.266, 22.412], [2.598, 4.141, 15.564], [9.701, 7.411, 20.456], [3.159, 7.51, 24.417], [10.432, 9.379, 20.266], [2.832, 5.761, 22.605], [3.035, 7.613, 17.734], [3.018, 2.0, 12.879], [8.116, 0.424, 18.078], [10.723, 8.586, 16.19], [5.176, 8.066, 16.356], [2.151, 4.2, 13.469], [6.324, 0.509, 20.782], [8.92, 5.531, 15.107], [0.468, 4.491, 11.15], [7.157, 4.734, 11.247], [6.299, 5.93, 15.734], [6.02, 2.214, 15.331], [3.214, 6.249, 13.161], [9.403, 0.698, 20.135], [9.25, 4.301, 12.719], [9.431, 3.969, 19.905], [6.664, 8.865, 14.323], [6.912, 7.473, 20.778], [1.346, 5.861, 16.079]]}, "notes_on_the_results": {"known_limit": "Where our DFT code holds a lanthanide's 4f shell in the core, it uses pslibrary's PAW files with an added f projector. That projector was set by agreement with VASP, so a repeat in VASP isn't wholly independent. "}, "run_times": ["melt and quench of 2 cells with the learned potential PET-MAD, 64 runs (163 atoms): 2,326 to 5,967 s each on 4 vCPUs (AMD EPYC, Intel Xeon).", "r²SCAN relaxation in our DFT code, 128 runs (163 atoms): 181 to 1,067 s each on 16 vCPUs (AMD EPYC, Intel Xeon).", "HSE06 single point in our DFT code, 4 runs (163 atoms): 485 to 1,467 s each on 16 vCPUs (AMD EPYC, Intel Xeon)."]}